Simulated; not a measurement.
{"formula": "Sr2MgAl3Ge4", "space_group": "P-4m2", "property": "electric field gradients and quadrupole couplings", "method": {"name": "r²SCAN", "program": "dft", "known_error": "In our tests on 74 crystals, 83 quadrupole couplings of various elements lay typically 10% from the measured ones, and within 25% four times in five, though small ones can be far off."}, "notes": ["The gradients are for atoms at rest. Vzz is the tensor's principal value of largest size. A coupling is the size of eQVzz/h, for the isotope's tabulated quadrupole moment Q (Stone, IAEA, INDC(NDS)-0833, 2021). A site's number counts its element's sites in the structure's order."], "caution": "Some of these results are doubtful; see the notes after them.", "structure": {"cell": {"a": 4.676, "c": 10.164}, "sites": [["Sr", "2g", 0, 0.5, 0.2654], ["Mg", "1a", 0, 0, 0], ["Al", "1b", 0.5, 0.5, 0], ["Al", "2g", 0, 0.5, 0.6142], ["Ge", "1c", 0.5, 0.5, 0.5], ["Ge", "1d", 0, 0, 0.5], ["Ge", "2g", 0, 0.5, 0.8651]], "relaxed_in": "r²SCAN", "starting_structure": "a calculated one from the Alexandria database"}, "values": {"sites": {"Sr": {"Vzz_1e21_V_per_m2": -0.23, "asymmetry": 0.69, "isotope": "87Sr", "quadrupole_coupling_size_MHz": 1.71, "highest_NQR_line_MHz": 0.273}, "Mg": {"Vzz_1e21_V_per_m2": -0.17, "asymmetry": 0.0, "isotope": "25Mg", "quadrupole_coupling_size_MHz": 0.836, "highest_NQR_line_MHz": 0.251}, "Al1": {"Vzz_1e21_V_per_m2": -1.37, "asymmetry": 0.0, "Vzz_axis": "along c", "isotope": "27Al", "quadrupole_coupling_size_MHz": 4.85, "highest_NQR_line_MHz": 1.45}, "Al2": {"Vzz_1e21_V_per_m2": -0.5, "asymmetry": 0.1, "Vzz_axis": "along c (towards a neighbouring Ge)", "isotope": "27Al", "quadrupole_coupling_size_MHz": 1.77, "highest_NQR_line_MHz": 0.531}, "Ge1": {"Vzz_1e21_V_per_m2": -8.71, "asymmetry": 0.0, "isotope": "73Ge", "quadrupole_coupling_size_MHz": 41.3, "highest_NQR_line_MHz": 6.88}, "Ge2": {"Vzz_1e21_V_per_m2": -9.47, "asymmetry": 0.0, "isotope": "73Ge", "quadrupole_coupling_size_MHz": 44.9, "highest_NQR_line_MHz": 7.48}, "Ge3": {"Vzz_1e21_V_per_m2": 6.95, "asymmetry": 0.95, "isotope": "73Ge", "quadrupole_coupling_size_MHz": 32.9, "highest_NQR_line_MHz": 5.06}}}, "ground_state": {"method": "r²SCAN", "program": "dft", "energy_above_hull_meV_per_atom": 105, "magnetic_order": "none"}, "notes_on_the_results": {"notes": ["By Löwdin's projections, Al1's p orbital along the axis of Vzz holds 0.74 electrons, and the two across it 0.67 each on average; Al2's p orbital along the axis of Vzz holds 0.67 electrons, and the two across it 0.66 each on average. These counts move charge from anions to cations, so they compare only between sites with like neighbours, and to about 0.03 electron. In our tests an imbalance of under 0.2 electron followed the gradient poorly.", "At Sr, Mg, Ge1, Ge2 and Ge3, a coarser mesh of k-points may change the gradient by up to a quarter, or by 0.04 × 10²¹ V/m² where it is small.", "Where the asymmetry is near 1, Vzz's sign and axis say little."]}, "run_times": {"this_property": ["r²SCAN single point with electric field gradients, 2 runs (10 atoms): 12 s (968 k-points) and 22 s (1,800 k-points) on 16 vCPUs (AMD EPYC).", "r²SCAN single point (10 atoms, 384 k-points): 26 s on 4 vCPUs (AMD EPYC).", "Together these used 11 vCPU-minutes."]}}